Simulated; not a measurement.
{"formula": "C7H7CeN2O8", "space_group": "P-1", "property": "band gap and magnetic moments under pressure", "method": {"name": "r²SCAN+rVV10, from cells of slightly less and more volume with the shape and atoms relaxed, at 0 K", "program": "dft", "known_error": "In our tests of r²SCAN on nine mostly stiff crystals without moments, the gap's dE/d ln V was on average 1.0 eV from the measured one and its dE/dP 7 meV per GPa, though a soft crystal's error per GPa can be many times that, and those tests say nothing of a magnet's slopes."}, "notes": ["Its molecules, chains or layers are only weakly bound to one another, so the modulus, and any slope per GPa, is rough.", "The remaining notes are on the crystal's structure and ground state.", "r²SCAN leaves the 4f electron of trivalent Ce at the Fermi level, which can make an insulator a metal. A partly filled 4f shell has several states in r²SCAN, and a calculation can end in one that is up to 0.1 eV per atom above the lowest.", "Beside the open 4f shell of trivalent Ce, Eu or Yb, the gap in r²SCAN+rVV10 usually opens at the 4f levels, and was 4 to 8 times too narrow in our tests on five oxides.", "r²SCAN+rVV10 can choose the wrong magnetic order, or give one to a crystal that really has none."], "caution": "Some of these results are doubtful; see the notes after them.", "values": {"gap_slope_with_pressure_meV_per_GPa": -49.6, "gap_slope_with_log_volume_eV": 1.21, "least_direct_gap_slope_with_log_volume_eV": 1.23, "log_moment_slope_with_log_volume": null, "hydrostatic_bulk_modulus_GPa": 24.5}, "structure": {"cell": {"a": 7.821, "b": 8.589, "c": 8.662, "alpha": 115.48, "beta": 100.12, "gamma": 97.42}, "sites": [["Ce", "2i", 0.1641, 0.4202, 0.1755], ["C", "2i", 0.0719, 0.9953, 0.0715], ["C", "2i", 0.1096, 0.345, 0.7503], ["C", "2i", 0.2272, 0.221, 0.7462], ["C", "2i", 0.243, 0.0892, 0.5887], ["C", "2i", 0.4185, 0.1305, 0.9023], ["C", "2i", 0.4337, -0.0024, 0.7445], ["C", "2i", 0.4404, 0.5251, 0.5652], ["O", "2i", 0.0089, 0.3251, 0.6116], ["O", "2i", 0.0554, 0.8504, 0.0775], ["O", "2i", 0.0791, 0.7054, 0.7162], ["O", "2i", 0.1135, 0.467, 0.9026], ["O", "2i", 0.1927, 0.1318, 0.1708], ["O", "2i", 0.2832, 0.5268, 0.5019], ["O", "2i", 0.2978, 0.7279, 0.2512], ["O", "2i", 0.4922, 0.4392, 0.2784], ["N", "2i", 0.3121, 0.2395, 0.9037], ["N", "2i", 0.3441, 0.9756, 0.5881], ["H", "2i", 0.0236, 0.7184, 0.6135], ["H", "2i", 0.1608, 0.6315, 0.667], ["H", "2i", 0.1722, 0.0745, 0.4617], ["H", "2i", 0.226, 0.7768, 0.1864], ["H", "2i", 0.3233, 0.8156, 0.3794], ["H", "2i", 0.4931, 0.1509, 0.0299], ["H", "2i", 0.4782, 0.0902, 0.2554]], "relaxed_in": "r²SCAN+rVV10", "starting_structure": "a measured one from the Crystallography Open Database"}, "ground_state": {"method": "r²SCAN+rVV10", "program": "dft", "energy_above_hull_meV_per_atom": 148, "band_gap_eV": 0.35, "magnetic_order": "ferromagnetic", "kind_of_order_is_decided_in_this_method": false}, "notes_on_the_results": {"notes": ["With 1% less and more volume (steps of 0.01 in ln V), and the shape and atoms relaxed, in the same magnetic order, the pressure changes by +0.25 and −0.24 GPa, which is a bulk modulus of 24.5 GPa. Each 1% of volume changes a by 0.69%, b by 0.12% and c by 0.21%, and the angles too.", "The r²SCAN+rVV10 gap changes by −12 meV when squeezed and by +13 meV when stretched, so dE/d ln V is 1.21 eV and dE/dP is −49.6 meV per GPa.", "The gap stays direct, so the least direct gap has nearly the same slope.", "The moments are too weak for a slope, at 0.044 μB per atom. From the squeezed cell to the stretched one, the integral of the spin density's size is 0.044, 0.044 and 0.044 μB per atom.", "Its elastic constants didn't settle whether the structure is mechanically stable, and these results are for it with its symmetry kept.", "The remaining notes are on the crystal's structure and ground state.", "Its volume ends 5% smaller than in the measured structure from which it began. The calculation leaves out thermal and zero-point expansion.", "The magnetic order is undecided, since the lowest states are too close to rank with confidence.", "The magnetic order is in doubt, since the runs that ranked the orders may have filled the orbitals differently."]}, "run_times": {"this_property": ["r²SCAN+rVV10 relaxation in a fixed cell, with its SCF unconverged, 10 runs (50 atoms, 96 k-points, spin-polarised): 6.5 to 10 min each on 16 vCPUs (AMD EPYC), summing to 87 min.", "r²SCAN+rVV10 relaxation in a fixed cell, 10 runs (50 atoms, 96 k-points, spin-polarised): from 6.2 min (1 step) to 49 min (10 steps) on 32 vCPUs (AMD EPYC), summing to 4.0 h.", "r²SCAN+rVV10 relaxation in a fixed cell (50 atoms, 96 k-points, spin-polarised, 4 steps): 11 min on 16 vCPUs (AMD EPYC).", "r²SCAN+rVV10 single point with band energies, 3 runs (50 atoms, 96 k-points, bands at 54 k-points, spin-polarised): 66 to 72 s each on 16 vCPUs (AMD EPYC), summing to 3.4 min.", "Together these used 155 vCPU-hours."]}}